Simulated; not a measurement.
{"formula": "MgB9N", "space_group": "R-3m", "property": "Seebeck coefficient against doping and temperature", "of": {"carriers": "electrons"}, "method": {"name": "Boltzmann equation at a constant relaxation time, on HSE06's bands with spin–orbit coupling, as our own script fitted them to its levels and r²SCAN's", "program": "The DFT code and BoltzTraP2 26.3.1", "known_error": "In our only tests with gaps over 1 eV in r²SCAN, on three oxides and TiCoSb, whose gaps reach 2.2 eV, it fell short of all 14 measured coefficients, typically by a third."}, "notes": ["BoltzTraP2 interpolated the bands from 232 k-points that symmetry leaves distinct, and misses further points near the edges by about 1 meV.", "Each mass is that of one parabolic band with as many electrons and the same conductivity or Seebeck coefficient.", "The values without an axis are for grains of all orientations side by side.", "While one sign of carrier conducts, the coefficient depends on how the relaxation time changes with energy, and not on its length. The second set of values has scattering in proportion to the density of states, which in doped crystals missed measurements by more, nearly always falling short, and sometimes had the wrong sign.", "Doping only moves the Fermi level in the static crystal's bands, which is crude at 10²¹ per cm³. Phonon drag and polarons are left out, and whether the crystal can be so doped or so heated isn't calculated.", "The remaining notes are on the crystal's structure and ground state.", "The gap in r²SCAN is typically 20 to 30% too narrow, by our tests."], "structure": {"cell": {"a": 5.478, "c": 19.987}, "sites": [["Mg", "6c", 0, 0, 0.1959], ["B", "18h", 0.1059, 0.8941, 0.5361], ["B", "18h", 0.1078, 0.8922, 0.0676], ["B", "18h", 0.1562, 0.8438, 0.6827], ["N", "6c", 0, 0, 0.3004]], "relaxed_in": "r²SCAN", "starting_structure": "a measured one from the Crystallography Open Database"}, "values": {"net_doping_per_cm3": [1e+18, 1e+19, 1e+20, 1e+21], "seebeck_coefficient_microvolt_per_K": {"300 K": [-481, -286, -116, -44], "600 K": [-580, -383, -199, -81], "900 K": [-647, -449, -260, -113]}, "seebeck_coefficient_with_scattering_by_density_of_states_microvolt_per_K": {"300 K": [-428, -235, -76, -19], "600 K": [-517, -321, -138, -39], "900 K": [-574, -376, -187, -63]}, "seebeck_coefficient_by_axis_microvolt_per_K": {"a": {"300 K": [-480, -285, -116, -45], "600 K": [-580, -383, -199, -82], "900 K": [-648, -450, -260, -114]}, "c": {"300 K": [-482, -287, -117, -42], "600 K": [-581, -384, -199, -79], "900 K": [-646, -448, -258, -111]}}, "conductivity_over_relaxation_time_1e18_per_ohm_m_s": {"300 K": [0.066, 0.65, 6.2, 51], "600 K": [0.061, 0.61, 5.9, 51], "900 K": [0.057, 0.57, 5.6, 50]}, "conductivity_over_relaxation_time_by_axis_1e18_per_ohm_m_s": {"a": {"300 K": [0.062, 0.62, 5.9, 49], "600 K": [0.058, 0.58, 5.6, 49], "900 K": [0.054, 0.54, 5.3, 48]}, "c": {"300 K": [0.072, 0.72, 6.9, 56], "600 K": [0.068, 0.68, 6.6, 56], "900 K": [0.064, 0.63, 6.2, 55]}}, "fermi_level_above_the_conduction_band_bottom_eV": {"300 K": [-0.08, -0.02, 0.08, 0.31], "600 K": [-0.22, -0.1, 0.04, 0.3], "900 K": [-0.38, -0.2, -0.01, 0.28]}, "conductivity_mass_in_electron_masses": {"300 K": [0.43, 0.43, 0.45, 0.55], "600 K": [0.46, 0.46, 0.48, 0.55], "900 K": [0.49, 0.49, 0.5, 0.56]}, "seebeck_mass_in_electron_masses": {"300 K": [0.91, 0.91, 0.93, 1.5], "600 K": [0.98, 0.98, 1.0, 1.4], "900 K": [1.1, 1.1, 1.1, 1.4]}, "highest_power_factor_over_relaxation_time_1e10_W_per_m_K2_s": {"300 K": 9.8, "600 K": 33, "900 K": 64}, "doping_at_that_power_factor_per_cm3": {"300 K": 1e+21, "600 K": 1e+21, "900 K": 1e+21}, "seebeck_coefficient_at_that_power_factor_microvolt_per_K": {"300 K": -44, "600 K": -81, "900 K": -113}, "with_a_coefficient_of_at_least_100_microvolt_per_K": {"highest_power_factor_over_relaxation_time_1e10_W_per_m_K2_s": {"300 K": 8.5, "600 K": 31}, "doping_at_that_power_factor_per_cm3": {"300 K": 8e+19, "600 K": 6e+20}, "seebeck_coefficient_at_that_power_factor_microvolt_per_K": {"300 K": -128, "600 K": -101}}, "gap_of_these_bands_eV": 2.37}, "ground_state": {"method": "r²SCAN", "program": "dft", "energy_above_hull_meV_per_atom": 0, "magnetic_order": "none"}, "notes_on_the_results": {"notes": ["The bands are r²SCAN's, corrected by a fit to HSE06's own levels at 48 k-points. Near the edges the fit misses a point that is left out of it by about 4 meV, on average.", "The bands have a gap of 2.37 eV, against a gap of 1.89 eV in r²SCAN with spin–orbit coupling.", "Within 0.3 eV of their bottom, the conduction bands have minima at the zone-boundary point k = (0.5, 0, 0.5) (3 valleys). Here k is in the reciprocal axes of the conventional cell. Valleys with a barrier of under 15 meV between them count as one.", "The highest power factor is sought among the dopings of 10¹⁷ to 10²¹ per cm³ that give the coefficient the carriers' own sign, and leave the Fermi level within 0.5 eV of the gap. At 600 and 900 K it is still rising at one of those limits. At 300 and 600 K its coefficient is under 100 μV/K in size, so the carriers' own conduction of heat would leave a poor thermoelectric."]}, "run_times": {"this_property": ["r²SCAN+SOC single point with band energies, 5 runs (22 atoms, 108 k-points): from 10 s (bands at 5 k-points) to 66 s (bands at 92 k-points) on 16 vCPUs, summing to 3.2 min.", "Gaussian-process model of a hybrid's correction to the bands, 3 runs: 1 to 2 s each on 4 vCPUs (AMD EPYC), summing to 5 s.", "HSE06+SOC single point with band energies, 2 runs (22 atoms, 25 k-points, light settings): 5.6 min (bands at 24 k-points) and 8.4 min (bands at 19 k-points) on 16 vCPUs.", "BoltzTraP2, band interpolation and Boltzmann transport (22 atoms, 7 bands, 232 irreducible k-points): 5 s on 4 vCPUs (AMD EPYC).", "BoltzTraP2, band interpolation and search for valleys (22 atoms, 7 bands, 232 irreducible k-points): 3 s on 4 vCPUs (AMD EPYC).", "Together these used 4.6 vCPU-hours."]}}